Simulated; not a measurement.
{"formula": "CsTi2OTe2", "space_group": "P4/mmm", "property": "magnetic ground state among collinear orders", "method": {"name": "r²SCAN+rVV10", "program": "dft", "known_error": "On metals with no moment on V to Ni or in an f shell in our tests, it told rightly whether a magnet has a net moment or is an antiferromagnet in 4 of 7, gave moments to 7 of 18 that have no magnetic order, and made weak magnets' moments several times too large. Its competing phases and elements may have used any of our builds. Put on one zero, their energies agreed within 0.13 meV per atom in nine of ten, but about one magnetic run in fifty ended in another state."}, "notes": ["The moments are spins alone, and a site's is that within a sphere whose radius is about 0.4 of its atom's shortest bond.", "The values with spin–orbit coupling rest on a further run, with no atom moved and the spins started along c. All the others leave it out.", "r²SCAN+rVV10 can give a metal moments that are too large, or that the real one lacks, and can choose the wrong order."], "caution": "Some of these results are doubtful; see the notes after them.", "values": {"magnetic_order": "antiferromagnetic", "kind_of_order_is_decided_in_this_method": true, "net_moment_μB_per_formula_unit": 0.0, "site_moments_μB": {"Ti": [0.64, -0.64]}, "with_spin_orbit": {"sizes_of_spin_moments_μB": {"Ti": 0.65}}, "without_it_on_the_same_k_points": {"sizes_of_spin_moments_μB": {"Ti": 0.65}}, "list_of_orders": [{"order": "the ground state's order (spins opposed in half of the Ti–Ti pairs at 2.95 Å, half at 4.17 Å and none at 8.71 Å)", "energy_meV_per_magnetic_atom": -40}, {"order": "spins opposed in half of the Ti–Ti pairs at 2.95 Å, half at 4.17 Å and all at 8.71 Å", "energy_meV_per_magnetic_atom": -39}, {"order": "spins opposed in half of the Ti–Ti pairs at 2.95 Å, all at 4.17 Å and none at 8.71 Å", "energy_meV_per_magnetic_atom": -23}, {"order": "spins opposed in half of the Ti–Ti pairs at 2.95 Å, all at 4.17 Å and all at 8.71 Å", "energy_meV_per_magnetic_atom": -22}, {"order": "parallel spins", "energy_meV_per_magnetic_atom": 0}]}, "structure": {"cell": {"a": 4.149, "c": 8.765}, "sites": [["Cs", "1a", 0, 0, 0], ["Ti", "2e", 0, 0.5, 0.5], ["O", "1b", 0, 0, 0.5], ["Te", "2h", 0.5, 0.5, 0.2755]], "relaxed_in": "r²SCAN+rVV10", "starting_structure": "a calculated one, made by putting other elements into a structure from the Materials Project or the Crystallography Open Database and relaxing it with the learned potential PET-OMat"}, "ground_state": {"method": "r²SCAN+rVV10", "program": "dft", "energy_above_hull_meV_per_atom": 0}, "notes_on_the_results": {"notes": ["By their coarse meshes of k-points, the list's energies can be several meV off.", "Spins are opposed in half of the Ti–Ti pairs at 2.93 Å and in half at 4.15 Å. The pairs that O bridges at over 140° are Ti–O–Ti at 4.15 Å (180°), all opposed.", "This is the lowest state found from ten collinear starts. The list's distances and energies, per Ti, are from rougher runs with fewer k-points, on the structure relaxed from parallel spins. With the two compared states relaxed and with the full k-points, this state lies 44 meV per Ti below parallel spins. The list leaves out further states, from −14.0 up."]}}